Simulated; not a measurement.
{"formula": "Pd9ZnIn2", "space_group": "P4/mmm", "property": "electric field gradients and quadrupole couplings", "method": {"name": "r²SCAN", "program": "dft", "known_error": "In our tests on 74 crystals, 83 quadrupole couplings of various elements lay typically 10% from the measured ones, and within 25% four times in five, though small ones can be far off."}, "notes": ["Spin–orbit coupling is left out, which can move the gradients at and beside In. In our tests it moved some heavy elements' by next to nothing, and Bi's in Bi₂Se₃ by over half."], "caution": "Some of these results are doubtful; see the notes after them.", "structure": {"cell": {"a": 3.981, "c": 11.735}, "sites": [["Pd", "1a", 0, 0, 0], ["Pd", "2e", 0, 0.5, 0.5], ["Pd", "2g", 0, 0, 0.329], ["Pd", "4i", 0, 0.5, 0.1579], ["Zn", "1c", 0.5, 0.5, 0], ["In", "2h", 0.5, 0.5, 0.3284]], "relaxed_in": "r²SCAN", "starting_structure": "a calculated one from the Alexandria database"}, "values": {"sites": null}, "ground_state": {"method": "r²SCAN", "program": "dft", "energy_above_hull_meV_per_atom": 44, "magnetic_order": "none"}, "notes_on_the_results": {"notes": ["The gradients are for atoms at rest. Vzz is the tensor's principal value of largest size, in 10²¹ V/m², and η its asymmetry. C_Q is the size of eQVzz/h, for ¹¹⁵In, which has spin 9/2 and Q = +772 mb (Stone, IAEA, INDC(NDS)-0833, 2021). A site's number counts its element's sites in the structure's order. None is given as a value, since a gradient at In didn't settle.", "The gradient at In didn't settle, since its Vzz of about −0.11 changes by 0.06 on a coarser mesh of k-points.", "Vzz at other sites: Pd1 +0.57, Pd2 −4.15, Pd3 −3.79, Pd4 −2.49, Zn +0.10. Vzz at Pd1 is unsure, since it changes much with the k-points.", "At another element's site that isn't called unsure, a coarser mesh of k-points may change the gradient by up to a quarter, or by 0.04 × 10²¹ V/m² where it is small."]}, "run_times": {"this_property": ["r²SCAN single point with electric field gradients (12 atoms, 1,014 k-points): 21 s on 16 vCPUs (Intel Xeon).", "r²SCAN single point with electric field gradients (12 atoms, 486 k-points): 17 s on 4 vCPUs (AMD EPYC).", "Together these used 6.7 vCPU-minutes."]}}